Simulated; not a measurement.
{"material": "amorphous Hf₀.₆Al₀.₄O₁.₈ on AlGaAs₂", "family": "amorphous insulators on silicon, germanium and other cubic channels", "design": {"channel": "AlGaAs2", "host": "Hf", "guest": "Al", "share": 0.4, "nitrogen": 0}, "what": "one periodic stack of amorphous Hf₀.₆Al₀.₄O₁.₈ and AlGaAs₂(001), with two interfaces", "formula": "Al44Ga24Hf30As40O102", "method": "A stack is periodic, with two abrupt interfaces on AlGaAs₂(001), and has no native oxide, interlayer, hydrogen or fixed charge. Both of the channel's faces end in Al and Ga. The insulator has just enough extra anions to take the electrons of the faces' cut bonds. The channel is an unstrained, ordered cell of eight atoms, and not a random alloy. The insulator was melted and quenched between the faces by the learned potential PET-MAD, with every mass set to 25 u, under restraints that keep the channel whole, its back bonds free of anions, the anions apart and the film unpolarised. Then r²SCAN relaxed it for up to about eight steps at one k-point, with the channel's inner planes held, and lined up the two sides by the potentials at their atoms. The insulator's edges are medians over 6 cells of the glass alone, which PET-MAD quenched and r²SCAN relaxed. They are from PBE0 with 1/ε∞ of exact exchange, in one snapshot of PET-MAD's zero-point and 300 K vibrations. The channel's edges are HSE06's at r²SCAN's lattice, with the valence edge raised as spin–orbit coupling raises r²SCAN's. The code is our DFT code, but for the channel's lattice and spin–orbit shift and the glass's ε∞, which are VASP's.", "check_against_measurements": {"summary": "This method failed its check, against internal photoemission from one group on 12 channels and photoemission from seven groups on silicon. Between channels, a change in the insulator's conduction edge over the channel's valence edge was 0.68 eV off (root mean square), where 0.5 was allowed and predicting no change gives 0.70. A change of insulator was 0.69 eV off for electrons, against 0.64, and 0.87 for holes, against 0.92. Without silica, both were about twice as far off as predicting no change. Against internal photoemission, the conduction edges of insulators other than silica lay 0.5 eV too low on silicon, on average, and 0.5 eV too high on germanium. Barriers for holes were 0.7 eV too high on average, and Al₂O₃'s and HfO₂'s on silicon 0.9 to 2.3 eV too high. Nine of the alloy channels weren't compared, SiGe among them. The channel's gap, which the barrier for electrons subtracts, is unchecked, as are the density, the permittivity and the bonds.", "properties": {}}, "caveats": ["The potential feels no long-range field, and it sets where the ions near the interface end up, and so the interface's dipole. Melting eight pairs again in r²SCAN moved their mean barriers by up to 0.7 eV, and the standard errors leave that out.", "A stack has a gap if r²SCAN gives it over 0.3 eV at its one k-point. The others are averaged in, and the mean is unsound if they are the majority.", "By our own rule, a cell is partly crystallised if its cations' strongest Bragg peak is over half a perfect crystal's. Glassy ones have 0.15 to 0.4 of it, and some lie between.", "The hybrid's gaps of these glasses can miss those of real films by about 2 eV either way. Silica's is 9.9 eV against a measured 8.9 (Afanas'ev and Stesmans, 2000)."], "this_stack": {"electron_barrier_ev": 1.048, "hole_barrier_ev": 3.8, "r2scan_gap_at_one_k_point_ev": 2.205}, "mean_of_all_stacks": {"electron_barrier_ev": 1.613, "hole_barrier_ev": 3.233, "percent_with_a_gap": 100.0}, "partly_crystallised": false, "strongest_bragg_peak_of_the_cations": 0.362, "mean_atom_of_the_channel_faces": {"bonds_to_insulator_anions": 2.062, "bonds_to_insulator_cations": 0.125, "bonds_along_the_face": 0.0, "share_with_under_four_bonds": 0.0}, "largest_force_left_ev_angstrom": 0.071, "quench_ps": 13.8, "structure_from_learned_potential": {"lattice_angstrom": [[11.347, 0.0, 0.0], [0.0, 11.347, 0.0], [0.0, 0.0, 32.188]], "sites_fractional": [["Al", 0.032, 0.0183, 0.4425], ["Ga", 0.2397, 0.2229, 0.4405], ["Al", 0.0302, 0.5246, 0.4396], ["Ga", 0.2486, 0.729, 0.4303], ["Al", 0.5287, 0.9935, 0.4424], ["Ga", 0.7345, 0.215, 0.4361], ["Al", 0.5252, 0.5223, 0.4471], ["Ga", 0.7385, 0.7204, 0.4402], ["As", 0.1256, 0.3667, 0.399], ["As", 0.3836, 0.1132, 0.3997], ["As", 0.1226, 0.8723, 0.3964], ["As", 0.3917, 0.6162, 0.3942], ["As", 0.6235, 0.3713, 0.4006], ["As", 0.8864, 0.1177, 0.3957], ["As", 0.6364, 0.868, 0.3957], ["As", 0.8822, 0.6204, 0.3951], ["Al", 0.0007, 0.2518, 0.3522], ["Ga", 0.2519, 0.9997, 0.3533], ["Al", 0.997, 0.7497, 0.3515], ["Ga", 0.2518, 0.4957, 0.3537], ["Al", 0.499, 0.249, 0.3544], ["Ga", 0.7532, 0.997, 0.3521], ["Al", 0.5041, 0.7518, 0.3517], ["Ga", 0.7504, 0.4951, 0.3541], ["As", 0.1246, 0.125, 0.3085], ["As", 0.3754, 0.375, 0.3085], ["As", 0.1246, 0.625, 0.3085], ["As", 0.3754, 0.875, 0.3085], ["As", 0.6246, 0.125, 0.3085], ["As", 0.8754, 0.375, 0.3085], ["As", 0.6246, 0.625, 0.3085], ["As", 0.8754, 0.875, 0.3085], ["Al", 0.0, 0.0, 0.2644], ["Ga", 0.25, 0.25, 0.2644], ["Al", 0.0, 0.5, 0.2644], ["Ga", 0.25, 0.75, 0.2644], ["Al", 0.5, 0.0, 0.2644], ["Ga", 0.75, 0.25, 0.2644], ["Al", 0.5, 0.5, 0.2644], ["Ga", 0.75, 0.75, 0.2644], ["As", 0.1246, 0.375, 0.2203], ["As", 0.3754, 0.125, 0.2203], ["As", 0.1246, 0.875, 0.2203], ["As", 0.3754, 0.625, 0.2203], ["As", 0.6246, 0.375, 0.2203], ["As", 0.8754, 0.125, 0.2203], ["As", 0.6246, 0.875, 0.2203], ["As", 0.8754, 0.625, 0.2203], ["Al", 0.0, 0.25, 0.1763], ["Ga", 0.25, 0.0, 0.1763], ["Al", 0.0, 0.75, 0.1763], ["Ga", 0.25, 0.5, 0.1763], ["Al", 0.5, 0.25, 0.1763], ["Ga", 0.75, 0.0, 0.1763], ["Al", 0.5, 0.75, 0.1763], ["Ga", 0.75, 0.5, 0.1763], ["As", 0.1246, 0.125, 0.1322], ["As", 0.3754, 0.375, 0.1322], ["As", 0.1246, 0.625, 0.1322], ["As", 0.3754, 0.875, 0.1322], ["As", 0.6246, 0.125, 0.1322], ["As", 0.8754, 0.375, 0.1322], ["As", 0.6246, 0.625, 0.1322], ["As", 0.8754, 0.875, 0.1322], ["Al", 0.0006, 0.0074, 0.086], ["Ga", 0.2468, 0.2517, 0.0881], ["Al", 0.9983, 0.5046, 0.0882], ["Ga", 0.2462, 0.7538, 0.086], ["Al", 0.4988, 0.004, 0.0876], ["Ga", 0.7451, 0.2537, 0.0847], ["Al", 0.4996, 0.5048, 0.0863], ["Ga", 0.7475, 0.753, 0.0872], ["As", 0.1207, 0.3787, 0.0437], ["As", 0.3805, 0.1404, 0.0447], ["As", 0.1287, 0.8916, 0.0406], ["As", 0.3859, 0.6426, 0.0428], ["As", 0.622, 0.3828, 0.038], ["As", 0.88, 0.1365, 0.0385], ["As", 0.6199, 0.8778, 0.0445], ["As", 0.8861, 0.6382, 0.044], ["Al", 0.9738, 0.2956, 0.9945], ["Ga", 0.2708, 0.0128, 0.9973], ["Al", 0.9837, 0.7893, 0.996], ["Ga", 0.2706, 0.4947, 0.0076], ["Al", 0.4737, 0.2739, 0.9928], ["Ga", 0.7586, 0.9925, 0.0001], ["Al", 0.4832, 0.7923, 0.9866], ["Ga", 0.7658, 0.5104, 0.0005], ["Al", 0.4598, 0.466, 0.6238], ["Hf", 0.7774, 0.7741, 0.7268], ["Hf", 0.8577, 0.908, 0.6171], ["Al", 0.8961, 0.6394, 0.8811], ["O", 0.7402, 0.5245, 0.6417], ["Hf", 0.1739, 0.1383, 0.5313], ["O", 0.8087, 0.0705, 0.5521], ["Hf", 0.9258, 0.3953, 0.909], ["Hf", 0.3714, 0.3738, 0.5305], ["Al", 0.0723, 0.8322, 0.7591], ["Hf", 0.7292, 0.0502, 0.7821], ["O", 0.3981, 0.4958, 0.8925], ["O", 0.1572, 0.1173, 0.6486], ["O", 0.8751, 0.4048, 0.9733], ["O", 0.7995, 0.5123, 0.8821], ["O", 0.1278, 0.0125, 0.5701], ["O", 0.52, 0.6121, 0.6262], ["O", 0.2707, 0.2699, 0.4952], ["Al", 0.2507, 0.7932, 0.6871], ["Hf", 0.1689, 0.6469, 0.5165], ["O", 0.6363, 0.7068, 0.693], ["O", 0.5637, 0.0924, 0.7959], ["O", 0.7853, 0.241, 0.8072], ["Hf", 0.3471, 0.8377, 0.7842], ["O", 0.8524, 0.0272, 0.8256], ["O", 0.4157, 0.3532, 0.656], ["Hf", 0.7155, 0.4068, 0.5907], ["Al", 0.1341, 0.6348, 0.9282], ["O", 0.2649, 0.9036, 0.6473], ["O", 0.9082, 0.3571, 0.6917], ["Al", 0.8016, 0.1527, 0.6014], ["Al", 0.1375, 0.9788, 0.6221], ["Hf", 0.6372, 0.2439, 0.9048], ["O", 0.6272, 0.4035, 0.9278], ["Hf", 0.9192, 0.1729, 0.8469], ["O", 0.4145, 0.0814, 0.6252], ["O", 0.0368, 0.7593, 0.5074], ["Hf", 0.6431, 0.1454, 0.5246], ["O", 0.2294, 0.1953, 0.7767], ["Hf", 0.0072, 0.232, 0.6529], ["O", 0.0197, 0.2113, 0.5331], ["O", 0.0724, 0.7416, 0.9573], ["O", 0.0328, 0.8663, 0.6328], ["Al", 0.1482, 0.1864, 0.9206], ["O", 0.735, 0.671, 0.7789], ["O", 0.5785, 0.6456, 0.877], ["Al", 0.5134, 0.9847, 0.8408], ["Hf", 0.1453, 0.5084, 0.604], ["O", 0.8173, 0.2473, 0.8937], ["O", 0.4579, 0.8262, 0.5844], ["O", 0.0953, 0.1441, 0.8691], ["O", 0.0727, 0.54, 0.7731], ["O", 0.3778, 0.9929, 0.8076], ["O", 0.7764, 0.5185, 0.5521], ["O", 0.4505, 0.8899, 0.8856], ["Al", 0.3722, 0.9954, 0.6787], ["O", 0.212, 0.0879, 0.9526], ["O", 0.5221, 0.3019, 0.7623], ["O", 0.0135, 0.3524, 0.8572], ["Hf", 0.1488, 0.6109, 0.8243], ["O", 0.212, 0.5198, 0.9524], ["O", 0.0164, 0.2132, 0.7929], ["O", 0.1441, 0.101, 0.4664], ["O", 0.1585, 0.6027, 0.4537], ["O", 0.5113, 0.1896, 0.9488], ["O", 0.5519, 0.5128, 0.804], ["Hf", 0.4077, 0.7135, 0.8919], ["Al", 0.6591, 0.6639, 0.6409], ["O", 0.5663, 0.0859, 0.8792], ["Hf", 0.8931, 0.2755, 0.7486], ["O", 0.2815, 0.7719, 0.4849], ["O", 0.1815, 0.7646, 0.7925], ["O", 0.4858, 0.2247, 0.5316], ["O", 0.1435, 0.344, 0.6334], ["O", 0.3987, 0.7077, 0.825], ["Al", 0.4187, 0.1177, 0.5675], ["O", 0.7895, 0.2215, 0.4917], ["O", 0.4119, 0.9349, 0.9771], ["O", 0.4444, 0.4626, 0.4876], ["O", 0.5835, 0.3294, 0.8511], ["O", 0.3681, 0.3781, 0.9764], ["O", 0.4959, 0.7651, 0.7581], ["Hf", 0.3578, 0.7009, 0.6142], ["O", 0.4934, 0.9012, 0.483], ["O", 0.8604, 0.2999, 0.6159], ["O", 0.9423, 0.9971, 0.488], ["O", 0.6108, 0.8733, 0.8229], ["O", 0.2432, 0.4567, 0.8258], ["O", 0.8167, 0.7598, 0.4899], ["Al", 0.6636, 0.5448, 0.9098], ["O", 0.6874, 0.8008, 0.6154], ["O", 0.6065, 0.8349, 0.9506], ["O", 0.7138, 0.616, 0.957], ["O", 0.5384, 0.4173, 0.581], ["Al", 0.8719, 0.4926, 0.671], ["O", 0.6307, 0.6202, 0.4602], ["O", 0.2991, 0.2274, 0.5781], ["O", 0.1175, 0.7628, 0.7114], ["O", 0.2215, 0.4788, 0.5426], ["Hf", 0.4247, 0.4275, 0.8377], ["O", 0.3631, 0.1325, 0.7054], ["Hf", 0.5876, 0.7034, 0.8128], ["O", 0.8103, 0.4347, 0.7678], ["O", 0.2195, 0.6722, 0.8826], ["O", 0.0087, 0.5584, 0.908], ["Al", 0.3074, 0.4179, 0.9275], ["O", 0.3666, 0.2624, 0.8277], ["O", 0.8185, 0.7559, 0.8984], ["Hf", 0.4105, 0.1682, 0.7719], ["Hf", 0.0141, 0.7093, 0.6644], ["Al", 0.9204, 0.8597, 0.5126], ["Al", 0.4997, 0.7765, 0.7041], ["O", 0.0304, 0.2689, 0.9437], ["Al", 0.1053, 0.1252, 0.7563], ["Hf", 0.3817, 0.8621, 0.5259], ["O", 0.8461, 0.8531, 0.9795], ["O", 0.9901, 0.5442, 0.6402], ["Hf", 0.3054, 0.2262, 0.6442], ["O", 0.4114, 0.6996, 0.9509], ["O", 0.9581, 0.519, 0.4869], ["Hf", 0.5344, 0.998, 0.9343], ["O", 0.3236, 0.8904, 0.7236], ["O", 0.6847, 0.2378, 0.5768], ["O", 0.7164, 0.9237, 0.7405], ["O", 0.3774, 0.707, 0.6798], ["O", 0.0999, 0.9775, 0.7593], ["O", 0.881, 0.8268, 0.5641], ["Hf", 0.8947, 0.6241, 0.5274], ["O", 0.7195, 0.0313, 0.626], ["O", 0.8554, 0.7992, 0.6688], ["Hf", 0.1787, 0.2799, 0.8342], ["O", 0.2373, 0.3041, 0.8987], ["O", 0.3247, 0.5249, 0.6083], ["O", 0.7843, 0.1538, 0.7348], ["O", 0.6199, 0.1071, 0.4616], ["O", 0.9325, 0.7722, 0.7608], ["O", 0.6951, 0.0552, 0.9516], ["O", 0.0414, 0.5994, 0.5637], ["O", 0.2732, 0.7268, 0.5597], ["O", 0.5055, 0.9108, 0.6739], ["Hf", 0.5735, 0.938, 0.6155], ["Al", 0.9017, 0.1347, 0.5147], ["Hf", 0.9078, 0.5877, 0.7746], ["O", 0.5539, 0.0281, 0.561], ["Hf", 0.654, 0.3636, 0.7947], ["O", 0.1811, 0.6724, 0.6392], ["O", 0.032, 0.1921, 0.7142], ["O", 0.9313, 0.0844, 0.6266], ["Al", 0.7489, 0.7714, 0.9455], ["O", 0.8905, 0.6064, 0.7088], ["O", 0.331, 0.0263, 0.5342], ["O", 0.9716, 0.6433, 0.8331]]}, "structure_after_r2scan": {"lattice_angstrom": [[11.347, 0.0, 0.0], [0.0, 11.347, 0.0], [0.0, 0.0, 32.188]], "sites_fractional": [["Al", 0.0259, 0.0171, 0.4446], ["Ga", 0.2361, 0.2217, 0.4419], ["Al", 0.0276, 0.52, 0.4384], ["Ga", 0.2446, 0.7269, 0.4319], ["Al", 0.5242, 0.9925, 0.4431], ["Ga", 0.7322, 0.2135, 0.4369], ["Al", 0.5245, 0.5202, 0.4463], ["Ga", 0.7365, 0.72, 0.4405], ["As", 0.1269, 0.3648, 0.3989], ["As", 0.3801, 0.113, 0.4007], ["As", 0.1207, 0.8721, 0.3983], ["As", 0.3887, 0.6168, 0.395], ["As", 0.6232, 0.3689, 0.4008], ["As", 0.8842, 0.1169, 0.3968], ["As", 0.6351, 0.868, 0.3967], ["As", 0.8809, 0.6215, 0.3951], ["Al", 0.9995, 0.2503, 0.3524], ["Ga", 0.2503, 0.9986, 0.3536], ["Al", 0.9973, 0.7502, 0.3518], ["Ga", 0.2514, 0.4961, 0.3532], ["Al", 0.4975, 0.2475, 0.3546], ["Ga", 0.7521, 0.9964, 0.3521], ["Al", 0.5032, 0.7513, 0.3521], ["Ga", 0.7493, 0.4948, 0.3539], ["As", 0.1246, 0.125, 0.3085], ["As", 0.3754, 0.375, 0.3085], ["As", 0.1246, 0.625, 0.3085], ["As", 0.3754, 0.875, 0.3085], ["As", 0.6246, 0.125, 0.3085], ["As", 0.8754, 0.375, 0.3085], ["As", 0.6246, 0.625, 0.3085], ["As", 0.8754, 0.875, 0.3085], ["Al", 0.0, 0.0, 0.2644], ["Ga", 0.25, 0.25, 0.2644], ["Al", 0.0, 0.5, 0.2644], ["Ga", 0.25, 0.75, 0.2644], ["Al", 0.5, 0.0, 0.2644], ["Ga", 0.75, 0.25, 0.2644], ["Al", 0.5, 0.5, 0.2644], ["Ga", 0.75, 0.75, 0.2644], ["As", 0.1246, 0.375, 0.2203], ["As", 0.3754, 0.125, 0.2203], ["As", 0.1246, 0.875, 0.2203], ["As", 0.3754, 0.625, 0.2203], ["As", 0.6246, 0.375, 0.2203], ["As", 0.8754, 0.125, 0.2203], ["As", 0.6246, 0.875, 0.2203], ["As", 0.8754, 0.625, 0.2203], ["Al", 0.0, 0.25, 0.1763], ["Ga", 0.25, 0.0, 0.1763], ["Al", 0.0, 0.75, 0.1763], ["Ga", 0.25, 0.5, 0.1763], ["Al", 0.5, 0.25, 0.1763], ["Ga", 0.75, 0.0, 0.1763], ["Al", 0.5, 0.75, 0.1763], ["Ga", 0.75, 0.5, 0.1763], ["As", 0.1246, 0.125, 0.1322], ["As", 0.3754, 0.375, 0.1322], ["As", 0.1246, 0.625, 0.1322], ["As", 0.3754, 0.875, 0.1322], ["As", 0.6246, 0.125, 0.1322], ["As", 0.8754, 0.375, 0.1322], ["As", 0.6246, 0.625, 0.1322], ["As", 0.8754, 0.875, 0.1322], ["Al", 0.9986, 0.0066, 0.0865], ["Ga", 0.2453, 0.2518, 0.0891], ["Al", 0.9971, 0.5044, 0.0885], ["Ga", 0.2443, 0.754, 0.0872], ["Al", 0.4975, 0.0037, 0.0881], ["Ga", 0.744, 0.2525, 0.0857], ["Al", 0.4985, 0.5037, 0.0869], ["Ga", 0.7458, 0.7533, 0.0879], ["As", 0.1147, 0.3733, 0.0445], ["As", 0.3736, 0.1354, 0.0456], ["As", 0.1214, 0.8851, 0.0415], ["As", 0.3803, 0.6392, 0.0436], ["As", 0.6152, 0.3762, 0.039], ["As", 0.8733, 0.1312, 0.0389], ["As", 0.6139, 0.8731, 0.0448], ["As", 0.8793, 0.6346, 0.0443], ["Al", 0.9658, 0.2896, 0.9964], ["Ga", 0.2602, 0.0068, 0.9995], ["Al", 0.973, 0.7844, 0.997], ["Ga", 0.262, 0.4915, 0.0093], ["Al", 0.4636, 0.2687, 0.9946], ["Ga", 0.7488, 0.9889, 0.0002], ["Al", 0.4717, 0.7844, 0.9887], ["Ga", 0.7563, 0.5049, 0.0024], ["Al", 0.4435, 0.4727, 0.6255], ["Hf", 0.7624, 0.7733, 0.7293], ["Hf", 0.8423, 0.9193, 0.6201], ["Al", 0.8797, 0.6294, 0.8832], ["O", 0.7281, 0.5331, 0.6424], ["Hf", 0.1687, 0.1418, 0.5327], ["O", 0.8002, 0.0784, 0.5551], ["Hf", 0.9099, 0.3858, 0.9116], ["Hf", 0.3713, 0.3766, 0.5306], ["Al", 0.0548, 0.829, 0.7625], ["Hf", 0.716, 0.0521, 0.7834], ["O", 0.3831, 0.4858, 0.8948], ["O", 0.1475, 0.1228, 0.6507], ["O", 0.8652, 0.3976, 0.9756], ["O", 0.7829, 0.503, 0.8843], ["O", 0.1266, 0.0162, 0.5727], ["O", 0.508, 0.6187, 0.6266], ["O", 0.2659, 0.2726, 0.4963], ["Al", 0.2305, 0.7871, 0.6883], ["Hf", 0.1663, 0.6454, 0.5183], ["O", 0.6216, 0.7072, 0.695], ["O", 0.5496, 0.0826, 0.7984], ["O", 0.7712, 0.2355, 0.8095], ["Hf", 0.3302, 0.8294, 0.7876], ["O", 0.8373, 0.0214, 0.8265], ["O", 0.4045, 0.3538, 0.6562], ["Hf", 0.6987, 0.4152, 0.5915], ["Al", 0.1184, 0.6253, 0.9301], ["O", 0.2524, 0.9078, 0.6512], ["O", 0.8984, 0.3628, 0.6947], ["Al", 0.7886, 0.1646, 0.6035], ["Al", 0.1275, 0.9837, 0.6246], ["Hf", 0.6236, 0.2318, 0.9081], ["O", 0.6141, 0.3924, 0.9305], ["Hf", 0.9051, 0.165, 0.849], ["O", 0.412, 0.0872, 0.624], ["O", 0.0268, 0.7517, 0.5115], ["Hf", 0.6389, 0.1457, 0.525], ["O", 0.2145, 0.1876, 0.779], ["Hf", 0.996, 0.2387, 0.6553], ["O", 0.0136, 0.2122, 0.536], ["O", 0.0623, 0.7361, 0.9586], ["O", 0.0175, 0.8782, 0.6367], ["Al", 0.1349, 0.1773, 0.9224], ["O", 0.7173, 0.6658, 0.7802], ["O", 0.5621, 0.6346, 0.8792], ["Al", 0.4977, 0.9755, 0.8435], ["Hf", 0.1335, 0.5106, 0.6062], ["O", 0.8041, 0.2376, 0.8958], ["O", 0.447, 0.8351, 0.587], ["O", 0.0808, 0.1358, 0.871], ["O", 0.0566, 0.534, 0.7745], ["O", 0.3626, 0.985, 0.8105], ["O", 0.7657, 0.5169, 0.5517], ["O", 0.433, 0.8816, 0.8882], ["Al", 0.3531, 0.9869, 0.6869], ["O", 0.2004, 0.0792, 0.9543], ["O", 0.5088, 0.2932, 0.7653], ["O", 0.9985, 0.3446, 0.8594], ["Hf", 0.1318, 0.6024, 0.8261], ["O", 0.1982, 0.512, 0.9544], ["O", 0.0011, 0.21, 0.7949], ["O", 0.1379, 0.1017, 0.4679], ["O", 0.1511, 0.602, 0.4557], ["O", 0.4953, 0.1807, 0.9509], ["O", 0.5343, 0.5047, 0.8059], ["Hf", 0.3912, 0.704, 0.894], ["Al", 0.6461, 0.6721, 0.6422], ["O", 0.5507, 0.0777, 0.881], ["Hf", 0.8801, 0.276, 0.7506], ["O", 0.2785, 0.7686, 0.4869], ["O", 0.1634, 0.7584, 0.7952], ["O", 0.4819, 0.2267, 0.5313], ["O", 0.1293, 0.3483, 0.6336], ["O", 0.3816, 0.6972, 0.8271], ["Al", 0.4137, 0.1213, 0.5664], ["O", 0.7869, 0.2202, 0.4923], ["O", 0.4, 0.9268, 0.9796], ["O", 0.4421, 0.4639, 0.4871], ["O", 0.5689, 0.3211, 0.8536], ["O", 0.3576, 0.3729, 0.9785], ["O", 0.4778, 0.7589, 0.7604], ["Hf", 0.3457, 0.711, 0.6166], ["O", 0.4873, 0.9018, 0.4842], ["O", 0.8433, 0.3115, 0.6198], ["O", 0.9375, 0.9948, 0.4909], ["O", 0.5911, 0.8613, 0.8263], ["O", 0.2274, 0.4483, 0.8277], ["O", 0.8121, 0.7557, 0.4919], ["Al", 0.6476, 0.5347, 0.9124], ["O", 0.6734, 0.8128, 0.6192], ["O", 0.5947, 0.8284, 0.9523], ["O", 0.7004, 0.6085, 0.9588], ["O", 0.518, 0.4239, 0.5812], ["Al", 0.8596, 0.495, 0.6712], ["O", 0.6327, 0.6149, 0.4601], ["O", 0.2933, 0.2295, 0.5785], ["O", 0.0978, 0.7631, 0.7142], ["O", 0.2265, 0.4843, 0.5455], ["Hf", 0.4099, 0.4187, 0.8402], ["O", 0.3527, 0.1284, 0.7084], ["Hf", 0.5712, 0.694, 0.8148], ["O", 0.7949, 0.4313, 0.7708], ["O", 0.2029, 0.6618, 0.8843], ["O", 0.992, 0.5498, 0.9106], ["Al", 0.2927, 0.4087, 0.9301], ["O", 0.3516, 0.2537, 0.8303], ["O", 0.8044, 0.748, 0.8999], ["Hf", 0.3965, 0.1614, 0.7757], ["Hf", 0.9968, 0.7165, 0.6662], ["Al", 0.9134, 0.8563, 0.5159], ["Al", 0.4856, 0.7744, 0.7067], ["O", 0.0184, 0.2613, 0.9454], ["Al", 0.0892, 0.1224, 0.7582], ["Hf", 0.376, 0.8651, 0.5272], ["O", 0.8352, 0.8482, 0.9802], ["O", 0.9789, 0.5512, 0.6417], ["Hf", 0.3011, 0.222, 0.6441], ["O", 0.399, 0.6927, 0.9526], ["O", 0.9465, 0.5051, 0.4837], ["Hf", 0.5195, 0.9894, 0.9365], ["O", 0.301, 0.8846, 0.7276], ["O", 0.6756, 0.248, 0.576], ["O", 0.702, 0.923, 0.7431], ["O", 0.3628, 0.708, 0.6823], ["O", 0.0751, 0.9756, 0.7624], ["O", 0.8719, 0.8425, 0.5677], ["Hf", 0.8886, 0.6114, 0.5238], ["O", 0.7041, 0.0454, 0.6286], ["O", 0.8408, 0.8072, 0.6722], ["Hf", 0.1627, 0.2725, 0.8364], ["O", 0.2242, 0.2951, 0.9008], ["O", 0.3077, 0.5358, 0.6152], ["O", 0.7695, 0.1567, 0.736], ["O", 0.6166, 0.1055, 0.4623], ["O", 0.9151, 0.7686, 0.7645], ["O", 0.682, 0.0528, 0.9519], ["O", 0.0316, 0.5845, 0.5621], ["O", 0.2619, 0.7321, 0.5623], ["O", 0.4892, 0.9122, 0.678], ["Hf", 0.5575, 0.9514, 0.619], ["Al", 0.8966, 0.1346, 0.5171], ["Hf", 0.8922, 0.5842, 0.7759], ["O", 0.5486, 0.0301, 0.5615], ["Hf", 0.6392, 0.358, 0.7976], ["O", 0.1663, 0.6878, 0.6426], ["O", 0.0187, 0.1924, 0.7162], ["O", 0.9175, 0.0958, 0.6288], ["Al", 0.7364, 0.7638, 0.9472], ["O", 0.8746, 0.6077, 0.7101], ["O", 0.325, 0.0292, 0.5336], ["O", 0.9553, 0.6327, 0.8353]]}, "definitions": "The barrier for holes is the channel's valence edge less the insulator's, and that for electrons is the insulator's conduction edge less the channel's. By our own rule, the glass's valence edge passes over one filled level for every 20 anions, which in oxides usually puts it 0.2 to 0.7 eV under the highest, and with nitrogen can put it further. Its conduction edge passes over up to as many empty levels that are spread over fewer than ten atoms.", "run_times": ["r²SCAN and HSE06 on the channel's crystal in our DFT code (8 atoms): 41 s on 16 vCPUs (AMD EPYC).", "melt, quench and vibrations of the glass with PET-MAD, 6 runs (112 atoms): 1,629 to 2,533 s each on 4 vCPUs (AMD EPYC).", "r²SCAN relaxation of the glass in our DFT code, 6 runs (112 atoms): 223 to 724 s each on 16 vCPUs (AMD EPYC, Intel Xeon).", "levels of the glass in our DFT code, once with HSE06 and twice with dielectric-dependent PBE0, 6 runs (112 atoms): 414 to 774 s each on 16 vCPUs (AMD EPYC, Intel Xeon).", "melt and quench of the insulator on the channel with PET-MAD, 10 runs (240 atoms): 598 to 1,535 s each on 16 vCPUs (AMD EPYC, Intel Xeon).", "r²SCAN relaxation of the stack in our DFT code, 10 runs (240 atoms): 207 to 866 s each on 16 vCPUs (AMD EPYC, Intel Xeon)."]}